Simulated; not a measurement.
{"material": "amorphous Si₆₀La₂₁B₁₉ oxide", "nominal_atomic_percent": {"B": 6.79, "La": 7.5, "O": 64.29, "Si": 21.43}, "how_its_cells_were_made": "The learned potential PET-MAD-S 1.6 cooled 6 melts of about 98 atoms (starting temperature 3900 to 4400 K) at 110 to 120 K/ps, with its pressure corrected to DFT's, to 45% of their starting temperature, and then to 300 K in a few ps. VASP, in r²SCAN+rVV10 without spin, then relaxed each glass's atoms and volume at 0 K. Springs kept the hot anions from pairing. So fast a quench leaves more disorder than a real glass has, and the composition may really crystallise or unmix.", "cell": "Number 6 of 6. One cell's values scatter about the glass's.", "atoms_in_the_cell": {"B": 7, "La": 7, "O": 63, "Si": 21}, "structure": {"method": "A learned potential's quench, last relaxed in r²SCAN+rVV10 by our DFT code.", "cubic_cell_side_angstrom": 10.953, "positions_angstrom": {"B": [[8.5, 1.43, 5.27], [8.86, 8.5, 3.32], [7.25, 0.62, 1.44], [8.78, 9.6, 1.04], [1.4, 5.08, 5.72], [5.13, 3.26, 10.14], [7.36, 9.16, 8.43]], "La": [[10.16, 1.45, 2.49], [8.21, 6.36, 5.7], [1.89, 3.28, 0.1], [0.7, 8.11, 2.92], [1.44, 7.44, 8.49], [9.51, 3.35, 9.06], [4.41, 6.34, 6.49]], "O": [[1.02, 10.4, 2.63], [7.61, 8.93, 0.5], [0.9, 6.81, 1.11], [0.93, 3.16, 8.66], [9.38, 6.04, 1.48], [2.32, 4.4, 2.02], [1.11, 3.79, 6.1], [6.3, 3.8, 9.38], [4.51, 2.13, 9.48], [3.11, 6.62, 3.31], [9.62, 7.88, 4.26], [5.48, 2.87, 0.5], [4.04, 4.3, 10.27], [3.93, 8.49, 7.0], [9.87, 3.65, 2.52], [3.57, 0.32, 2.87], [8.93, 0.5, 9.0], [5.73, 4.03, 5.62], [2.73, 10.88, 0.5], [7.52, 4.3, 1.45], [0.54, 0.13, 9.25], [7.21, 1.81, 2.12], [2.94, 8.62, 1.7], [5.49, 3.63, 2.99], [4.62, 1.77, 4.7], [9.25, 0.76, 4.43], [10.21, 7.16, 10.1], [3.23, 10.56, 5.37], [5.28, 7.94, 2.71], [3.5, 4.3, 4.48], [8.01, 8.01, 8.76], [1.56, 1.8, 1.82], [3.98, 6.44, 0.8], [5.85, 6.27, 10.07], [6.47, 9.76, 9.23], [8.24, 5.33, 3.8], [1.07, 1.28, 6.86], [6.4, 5.93, 7.56], [10.17, 1.75, 10.84], [7.57, 8.86, 3.52], [6.29, 0.2, 0.58], [5.5, 10.12, 4.27], [3.42, 6.37, 8.98], [9.84, 9.94, 0.06], [1.17, 5.37, 4.35], [1.93, 6.02, 6.53], [8.72, 1.31, 6.67], [9.93, 6.59, 7.57], [8.04, 3.89, 7.1], [9.45, 8.82, 2.11], [10.29, 10.18, 7.13], [6.05, 7.54, 5.19], [8.4, 10.88, 1.66], [4.07, 0.2, 7.76], [8.29, 5.51, 9.39], [7.47, 2.3, 5.03], [2.35, 8.73, 10.01], [7.71, 9.79, 7.24], [10.88, 4.71, 10.6], [4.81, 9.11, 0.08], [3.27, 2.7, 7.26], [1.82, 9.75, 7.37], [5.92, 2.05, 7.24]], "Si": [[6.4, 3.18, 1.74], [2.49, 5.07, 3.41], [4.28, 5.92, 10.26], [0.71, 10.88, 7.65], [3.21, 9.36, 0.22], [6.68, 5.34, 9.04], [4.27, 0.23, 4.3], [8.78, 4.81, 2.38], [4.84, 3.35, 4.41], [10.13, 0.29, 10.14], [8.87, 10.89, 7.46], [3.92, 7.38, 2.09], [1.63, 2.77, 7.26], [3.39, 9.97, 6.88], [6.06, 8.61, 3.98], [10.6, 6.12, 0.42], [6.87, 3.06, 6.37], [9.12, 6.87, 8.93], [2.21, 0.34, 2.0], [4.48, 1.77, 7.92], [6.31, 9.67, 10.85]]}}, "density": {"method": "The volume that VASP's r²SCAN+rVV10 gave after the learned potential's quench.", "known_error": "It was 4% from the measured density (root mean square) in 45 oxide glasses and dense films.", "g_per_cm3": 3.34}, "thermal_conductivity": {"method": "Calculated by the harmonic theory of Allen and Feldman, in r²SCAN+rVV10 without spin, by our plane-wave PAW DFT code. That relaxed the cell's atoms again at its volume, to 0.003 eV/Å, and found its force constants by perturbation theory, at 500 eV and Γ. They were interpolated to 4×4×4 wavevectors, with the long-ranged forces of the Born charges. A mode's diffusivity sums its couplings to the others by the heat flux, and we gave that sum's delta function a Gaussian's standard deviation of 1.5 meV, which is four spacings of the lower half of the modes. The modes have Bose–Einstein statistics, and the structure is frozen at every temperature. Anharmonicity, the long free paths of sound waves, any electrons' heat and a film's interfaces are left out.", "known_error": "It usually reads low, and it failed its check on films. For about 55 bulk oxide glasses at room temperature, it gave a median 0.8 of the measured value, and 0.65 to 1.1 for eight in ten. About a quarter of those were measured as diffusivities, which we multiplied by our own heat capacities. For 19 oxide and nitride films the median was 0.8 too, but that range was 0.5 to 1.6, and it predicted the changes between one laboratory's films no better than assuming none. In–Zn and In–Ga–Zn oxides read 0.45 to 0.75, and no oxide of Hf or Zr could be checked. Other temperatures are nearly unchecked, and the cold values can be much lower still, as Si₃N₄'s was at 100 K.", "cautions": ["Some of these results are doubtful; see the notes after them."], "at_300_k_w_per_m_k": 0.705, "along_x_y_and_z_at_300_k_w_per_m_k": [0.668, 0.737, 0.708], "by_temperature_w_per_m_k": {"100 K": 0.393, "150 K": 0.513, "200 K": 0.597, "250 K": 0.658, "300 K": 0.705, "400 K": 0.771, "500 K": 0.814, "600 K": 0.842}, "notes_on_the_results": {"cautions": ["In this cell, some interpolated modes away from Γ are imaginary, and are left out."]}}, "dielectric_response": {"method": "Perturbation theory in r²SCAN+rVV10 by our DFT code, on a shifted 2×2×2 mesh, with the ions' part from the harmonic modes at Γ. One soft mode can dominate that part in a cell.", "known_error": "These weren't themselves checked against measurements. In 356 oxide cells both constants were a median 2% above those of a method in VASP, whose static constant erred by about 25% against measured oxides. That one was 1.6 to 1.8 times too high for five of nine films with much La or Zr, and only 0.4 to 0.6 of the four highest measured constants, those of Nb₂O₅, SrTa₂O₆, LaLuO₃ and a bismuth borate.", "electronic_dielectric_constant": 2.69, "static_dielectric_constant": 10.8, "mean_born_charges_e": {"B": 2.33, "La": 3.93, "O": -1.79, "Si": 3.3}}, "run_times": ["r²SCAN+rVV10 relaxation, perturbation theory with a field and Allen–Feldman sums in our DFT code (98 atoms): 398 s on 16 vCPUs (AMD EPYC)."]}